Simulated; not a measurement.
{"formula": "Au3In", "space_group": "Pmmn", "property": "surface energy and work function", "of": {"face": "(0 1 0)", "termination": "half a plane of Au, with AuIn at 1.50 Å beneath it as cut"}, "method": {"name": "r²SCAN on a slab", "program": "dft", "known_error": "In our r²SCAN tests, work functions were 0.2 eV too low on average and up to 0.7 (37 faces of 16 crystals), and five elements' mean surface energies within 21% of measurement; compounds' are untested."}, "notes": ["The surface stress is rough: in our test on one face of a metal, it went from 0.8 to 1.9 N/m with the mesh and the thickness.", "The cut leaves half of one plane on each side, and a face that ends in a whole plane can have very different values.", "The cut breaks 24.5 Au–Au (2.94 to 3.02 Å) and 24.5 Au–In (2.92 to 3.02 Å) bonds per nm², for the two new faces together.", "The slab is bare and stoichiometric. A learned potential (PET-OMat) chose its cut and starting positions, from which r²SCAN relaxed it, with its middle held. A reconstruction may have been missed, and no other thickness was tried.", "The values leave out spin–orbit coupling."], "caution": "The crystal's structure or ground state is in some doubt; see the notes after the results.", "structure": {"origin_choice": 2, "cell": {"a": 4.729, "b": 6.001, "c": 5.186}, "sites": [["Au", "2a", 0.25, 0.25, 0.1626], ["Au", "4e", 0.25, 0.0017, 0.6658], ["In", "2b", 0.25, 0.75, 0.1702]], "relaxed_in": "r²SCAN", "starting_structure": "a measured one from the Crystallography Open Database", "slab": {"atoms": 48, "thickness_A": 18.0, "surface_cell": {"a": 4.73, "b": 10.37, "gamma": 90.0}}}, "values": {"surface_energy_J_per_m2": 0.72, "work_function_eV": 4.72, "tensile_surface_stress_averaged_over_directions_N_per_m": 1.0, "outer_atoms_move_out_from_slab_middle_A": {"Au": -0.36}}, "ground_state": {"method": "r²SCAN", "program": "dft", "energy_above_hull_meV_per_atom": 1, "magnetic_order": "none"}, "notes_on_the_results": {"notes": ["Another cut of this face gives 0.77 J/m², as the mean of its two sides.", "Another cut of this face gives 0.67 J/m².", "The remaining notes are on the crystal's structure and ground state.", "Learned potentials relaxed some other structures of this formula and put them higher, and DFT didn't calculate them, so one may still be lower."]}, "run_times": {"this_property": ["The learned potential PET-OMat, first guess at the structure, which DFT may not use (8 atoms): 9 s on 4 vCPUs (AMD EPYC).", "The learned potential PET-OMat, screening and relaxations of candidate slabs, 3 runs (at most 112 atoms): from 23 s (1 face) to 3.9 min (12 faces) on 16 vCPUs (AMD EPYC), summing to 6.5 min.", "r²SCAN relaxation in a fixed cell, 6 runs (cell with vacuum): from 87 s (24 atoms, 42 k-points, 4 steps) to 39 min (48 atoms, 32 k-points, 7 steps) on 16 vCPUs (AMD EPYC), summing to 63 min.", "r²SCAN single point, 10 runs: from 11 s (8 atoms, 1,404 k-points) to 5.3 min (48 atoms, 72 k-points, cell with vacuum) on 16 vCPUs, summing to 15 min.", "Together these used 22 vCPU-hours.", "These runs were for 6 cuts of its faces together."]}}